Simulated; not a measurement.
{"formula": "CdZnTe2", "space_group": "Cm", "property": "point defect", "of": {"defect": "Al on Zn's site", "site": ["Zn", "2a", 0.7488, 0, 0.2468]}, "method": {"name": "r²SCAN+rVV10 supercell at one k-point, searched from several starting structures in PBEsol, corrected for its size, and set against HSE06's band edges", "program": "VASP 6.6.1, with our DFT code for the band edges and the permittivity, and pydefect 0.10.1 for the correction", "known_error": "Twenty donors' levels were 0.15 eV from measured ones on average, but the seven deeper than 0.1 eV were 0.4 off and the worst 1.4; formation energies were 0.5 eV off for Schottky and Frenkel pairs, nearly all in halides, and a like calculation of neutral oxygen vacancies was 0.8 eV off."}, "notes": ["Charges from +1 to −1 were calculated, in a supercell of 48 atoms whose images lie 11.8 Å apart. There, at one mean-value k-point, away from Γ, VASP relaxed eleven defect structures with PBEsol, and then, with r²SCAN+rVV10, the best at each charge that the defect held. A relaxation stops, often at its first step in the second functional, once it is predicted to gain under 4 meV more in the first or 8 meV in the second, and that gain is counted. One that runs out of steps may have up to 50 meV left. The size correction (after Kumagai and Oba) uses a static permittivity of 10.5 to 10.6 by axis. Of two sites it is on the one that is lowest at a charge of +1, by 0.00 eV in PBEsol. Its other charges were started only there, and on another site its levels may differ.", "Only the nearest neighbours are listed, so longer bonds may be left out.", "The remaining notes are on the crystal's structure and ground state.", "The gap in r²SCAN+rVV10 is typically 20 to 30% too narrow, by our tests.", "With spin–orbit coupling a gap in r²SCAN+rVV10 is usually too narrow, so it needn't be nearer the real one than the gap without."], "caution": "Some of these results are doubtful; see the notes after them.", "structure": {"cell": {"a": 14.74, "b": 4.433, "c": 7.747, "beta": 99.74}, "sites": [["Cd", "2a", 0, 0, 0], ["Cd", "2a", 0.2449, 0, 0.7371], ["Zn", "2a", 0.4938, 0, 0.4858], ["Zn", "2a", 0.7488, 0, 0.2468], ["Te", "2a", 0.1938, 0, 0.0712], ["Te", "2a", 0.4383, 0, 0.7911], ["Te", "2a", 0.6753, 0, 0.5347], ["Te", "2a", 0.9306, 0, 0.3174]], "relaxed_in": "r²SCAN+rVV10", "starting_structure": "a calculated one from the Alexandria database"}, "values": {"host_band_gap_eV": 1.83, "stable_charges": [1, 0], "transition_levels": [{"charges": "+1/0", "above_valence_band_eV": 1.82, "below_conduction_band_eV": 0.01, "kind": "shallow donor"}], "formation_energy_with_fermi_level_at_valence_band_top_eV": {"+1": -0.89, "0": 0.93, "-1": 3.22}, "formation_energy_with_fermi_level_in_mid_gap_eV": 0.02, "growth_for_these_energies": {"favours_the_defect": "most", "chemical_potentials_from_elements_at_0_K_eV": {"Al": 0.0, "Zn": -0.12}, "in_equilibrium_with": ["the phases into which the crystal would decompose, in its place", "elemental Al", "solid CdTe from the Materials Project", "solid CdAl₂Te₄ from the Materials Project"]}}, "ground_state": {"method": "r²SCAN+rVV10", "program": "our DFT code", "energy_above_hull_meV_per_atom": 8, "magnetic_order": "none"}, "notes_on_the_results": {"notes": ["Aligned by the mean electrostatic potential, HSE06's valence-band top lies 0.24 eV below r²SCAN+rVV10's, and its conduction-band bottom 0.20 eV above r²SCAN+rVV10's, whose gap is 1.39 eV with the supercell's settings. These values leave out spin–orbit coupling, which narrows the ground state's gap by 0.25 eV. Unless it is said below, a deep level stays put while those edges move, so its depth changes by that edge's shift.", "The level (+1/0) is shallow: no deeper state of its electron was found by a search that began in PBEsol, and a hydrogen-like model with a calculated band mass of 0.12 free-electron masses binds it by roughly 0.014 eV. No negative state was found to be stable in the gap (though the crossing (+1/−1) lies only 0.23 eV inside the conduction band).", "At a charge of +1, it has 4 Te at 2.65 Å, where Zn had 4 Te at 2.65 Å.", "At a charge of −1 it or the atoms near it can rearrange, but the best such structure that was found misses being stable by 0.46 eV where it comes nearest: it has 2 Zn at 2.75 to 3.13 Å, 3 Te at 2.75 to 2.81 Å and 1 Cd at 3.16 Å, where Zn had 4 Te at 2.65 Å (of which 1 Te is now 4.37 Å away), and lies 1.9 Å off the site.", "These energies put the crystal 8 meV per atom above its competing phases of other formulas, which is within the functional's error, so it is taken as level with them, which narrows the chemical potentials' range or fixes them.", "With the Fermi level less than 0.89 eV above the valence-band top its energy is below zero, so it would form until it had pushed the Fermi level back.", "Another form of this crystal is 4 meV per atom lower, so this one may be unstable to a distortion that this supercell can't hold."]}, "run_times": {"this_property": ["Our DFT code, r²SCAN single point, 2 runs (8 atoms): 8 s (36 k-points) and 20 s (160 k-points) on 4 vCPUs (AMD EPYC).", "Our DFT code, r²SCAN single point with band energies, 3 runs (8 atoms): from 9 s (36 k-points, bands at 11 k-points) to 29 s (36 k-points, bands at 100 k-points) on 4 vCPUs (AMD EPYC), summing to 56 s.", "Our DFT code, HSE06 single point (8 atoms, 72 k-points): 2.2 min on 16 vCPUs (AMD EPYC).", "Our DFT code, r²SCAN DFPT Γ-point phonons, permittivity and Born charges with their ground state (8 atoms, 96 k-points, 432-point k-mesh for the density and further k-points of its own for the field's response): 3.7 min on 16 vCPUs (AMD EPYC).", "pydefect, finite-size charge corrections, 11 runs: 2 to 4 s each on 4 vCPUs (AMD EPYC), summing to 28 s.", "Its runs, timed or not, include those on the perfect crystal, and any on an element, but not those behind its hull of competing phases."]}}